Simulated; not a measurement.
{"formula": "SrIn2O4", "space_group": "Pnma", "property": "relaxed structure and ground state", "method": {"name": "PBEsol", "program": "dft", "in_general": "The crystal is relaxed with density functional theory in a plane-wave PAW code, using PBEsol, a GGA functional, with spin. DFT starts from a learned potential's guess (PET-MAD or PET-OMat) where that lies near the starting structure, and from the starting structure too where the guess goes far. A few collinear magnetic orders are tried wherever a moment survives, and the relaxation keeps the starting symmetry unless such an order lowers it. All this is at 0 K, for perfectly ordered crystals, without zero-point energy, spin–orbit coupling, a Hubbard U or long-range dispersion forces."}, "values": {"volume_Å3_per_atom": 13.19, "density_g_per_cm3": 6.85, "formation_energy_eV_per_atom": -2.047, "band_gap_eV": 1.96, "least_direct_gap_eV": 2.0, "magnetic_order": "none"}, "structure": {"cell": {"a": 9.807, "b": 3.275, "c": 11.501}, "sites": [["Sr", "4c", 0.2442, 0.25, 0.1527], ["In", "4c", 0.0701, 0.25, 0.3889], ["In", "4c", 0.0811, 0.25, 0.8938], ["O", "4c", 0.0814, 0.25, 0.575], ["O", "4c", 0.2932, 0.25, 0.8315], ["O", "4c", 0.3779, 0.25, 0.5216], ["O", "4c", 0.4772, 0.25, 0.2826]], "relaxed_in": "PBEsol", "starting_structure": "a measured one from the Crystallography Open Database", "before_relaxation": {"space_group": "Pnma", "cell": {"a": 9.809, "b": 3.265, "c": 11.449}, "sites": [["Sr", "4c", 0.2447, 0.25, 0.1528], ["In", "4c", 0.0708, 0.25, 0.3889], ["In", "4c", 0.0804, 0.25, 0.8936], ["O", "4c", 0.083, 0.25, 0.571], ["O", "4c", 0.296, 0.25, 0.827], ["O", "4c", 0.379, 0.25, 0.519], ["O", "4c", 0.477, 0.25, 0.278]]}}, "measured": ["Measured at an unlisted temperature: a = 9.809 Å, b = 3.265 Å and c = 11.449 Å (Zeitschrift für anorganische und allgemeine Chemie, 1973; COD 2002261). The relaxed volume is 0.7% larger. In the measured cell, the relaxed fractional coordinates put every atom within 0.06 Å of its measured place."], "notes_on_the_results": {"notes": ["Relaxed SrIn₂O₄: space group Pnma, 28 atoms in the primitive cell, 13.19 Å³ per atom, 6.85 g/cm³", "Neighbours: Sr has 8 O at 2.53 to 2.73 Å. In1 and In2 have 6 O at 2.14 to 2.25 Å [InO₆ octahedron, angles 81 to 105°]. O1, O2 and O3 have 3 In at 2.14 to 2.25 Å and 2 Sr at 2.53 to 2.65 Å. O4 has 3 In (2 at 2.15 and 1 at 2.17 Å) and 2 Sr at 2.72 and 2.73 Å. The shortest Sr–In distance is 3.21 Å, Sr–Sr 3.28 Å and In–In 3.28 Å.", "Formation energy: −2.047 eV per atom, from fcc Sr (space group Fm-3m), tetragonal In (space group I4/mmm) and O₂ molecules.", "Magnetism: no moments survive from a start with parallel spins.", "Band gap (PBEsol): 1.96 eV, indirect, from a point near k = (0, 0.19, 0.4) to Γ. The least direct gap is 2.00 eV, at Γ. Here k is in the reciprocal axes of the conventional cell."]}, "run_times": {"this_calculation": ["PBEsol single point, 2 runs (28 atoms): 20 s (24 k-points, spin-polarised) and 28 s (108 k-points) on 4 vCPUs (AMD EPYC).", "PBEsol relaxation (28 atoms, 24 k-points, 5 steps): 20 s on 4 vCPUs (AMD EPYC).", "PBEsol single point with band energies (28 atoms, 24 k-points, bands at 71 k-points): 13 s on 16 vCPUs (AMD EPYC).", "PBEsol single point with band energies, 2 runs (28 atoms, 24 k-points): 11 s (bands at 10 k-points) and 17 s (bands at 31 k-points) on 4 vCPUs (AMD EPYC).", "Together these used 9.9 vCPU-minutes."]}}